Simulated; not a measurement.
{"formula": "CaPt2Al9", "space_group": "I4_1/amd", "property": "electric field gradients and quadrupole couplings", "method": {"name": "r²SCAN", "program": "dft", "known_error": "These runs use's own PAW data, which differ from the ground state's."}, "notes": ["The gradients are for atoms at rest. Vzz is the tensor's principal value of largest size. A coupling is the size of eQVzz/h, for the isotope's tabulated quadrupole moment Q (Stone, IAEA, INDC(NDS)-0833, 2021). A site's number counts its element's sites in the structure's order.", "Spin–orbit coupling is left out, which can move the gradients at and beside Pt. In our tests it moved some heavy elements' by next to nothing, and Bi's in Bi₂Se₃ by over half.", "We haven't compared a gradient at Pt with measurement, so the known error doesn't cover it."], "caution": "Some of these results are doubtful; see the notes after them.", "values": {"sites": {"Ca": {"Vzz_1e21_V_per_m2": -0.34, "asymmetry": 0.0, "isotope": "43Ca", "quadrupole_coupling_size_MHz": 0.338, "highest_NQR_line_MHz": 0.073}, "Pt": {"Vzz_1e21_V_per_m2": 9.76, "asymmetry": 0.5, "Vzz_axis": "at 61° to its shortest bond (to Al)"}, "Al1": {"Vzz_1e21_V_per_m2": 0.19, "asymmetry": 0.0, "isotope": "27Al", "quadrupole_coupling_size_MHz": 0.658, "highest_NQR_line_MHz": 0.198}, "Al2": {"Vzz_1e21_V_per_m2": -0.97, "asymmetry": 0.78, "isotope": "27Al", "quadrupole_coupling_size_MHz": 3.45, "highest_NQR_line_MHz": 0.946}}}, "structure": {"origin_choice": 2, "cell": {"a": 10.721, "c": 7.063}, "sites": [["Ca", "4a", 0, 0.75, 0.125], ["Pt", "8d", 0, 0, 0.5], ["Al", "4b", 0, 0.25, 0.375], ["Al", "32i", 0.1218, 0.0492, 0.1804]], "relaxed_in": "r²SCAN", "starting_structure": "a calculated one from the Alexandria database"}, "ground_state": {"method": "r²SCAN", "program": "dft", "energy_above_hull_meV_per_atom": 90, "magnetic_order": "none"}, "notes_on_the_results": {"notes": ["By Löwdin's projections in the DFT code, Pt's d orbitals hold 9.00 electrons, and dxy + dx²−y² − (dxz + dyz)/2 − dz² is −0.07, with z along the axis of Vzz. These counts move charge from anions to cations, so they compare only between sites with like neighbours, and to about 0.03 electron. A positive imbalance makes Vzz more positive, but uneven p orbitals, which aren't counted, often outweigh it.", "The gradient at Pt is what is left of large parts that cancel.", "At Ca, Al1 and Al2, a coarser mesh of k-points may change the gradient by up to a quarter, or by 0.04 × 10²¹ V/m² where it is small."]}, "run_times": {"this_property": ["r²SCAN single point with electric field gradients (24 atoms, 500 k-points): 83 s on 4 vCPUs (Intel Xeon).", "r²SCAN single point with electric field gradients on a coarser k-mesh as a check (24 atoms, 256 k-points): 27 s on 4 vCPUs (Intel Xeon).", "r²SCAN single point (24 atoms, 256 k-points): 18 s on 16 vCPUs (Intel Xeon).", "Together these used 12 vCPU-minutes."]}}